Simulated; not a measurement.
{"material": "YSe on Si(110)", "family": "metallic compounds on silicon and germanium", "design": {"semiconductor": "Si", "face": "(110)", "contact": "YSe"}, "name": "YSe on Si(110)", "semiconductor": "Si", "semiconductor_face": "(110)", "contact": "YSe", "contact_structure": "relaxed from COD 1538958", "contact_space_group": "Fm-3m", "spin": "none, so any magnetic order is left out", "terminating_element": null, "segregated_element": null, "method": "Periodic cells of alternating semiconductor and contact, each with two interfaces and its own orientation of the contact, which takes the strain. The learned potential PET-MAD chose each cell's endings and arrangement. Our DFT code then relaxed all but the semiconductor's middle in r²SCAN (PAW, 480 eV). A barrier joins r²SCAN's Fermi level to the bulk's HSE06 band edges through the electrostatic potential in that middle, with spin–orbit coupling in the valence edge. It and the interface energy are means of the cell's two interfaces. The interface energy is against the bulk semiconductor and the strained contact, whose strain energy is the learned potential's, at the chemical potentials given, which are in the middle of any range that is left free, and against the pure element for any added atoms. That with no reservoir has each cell at the potentials that favour it least, of those that the two crystals allow. A relaxation has settled once its forces are under 0.12 eV/Å and the next step promises under 0.03 eV, or once they are under 0.35 eV/Å and two steps have gained under 0.03 eV.", "check_against_measurements": {"summary": "This method failed its comparison with measurements on such contacts. Against published barriers of 12 compound contacts on Si and Ge, half of them sputtered nitrides and most with one reading, it was 0.30 eV off (root mean square). The difference between two contacts was 0.36 eV off, which is worse than the 0.26 eV of predicting none, and had the right sign in only 7 of 18 pairs that differ by 0.2 eV or more. Three of the nitrides, including the worst miss, had an amorphous layer at the interface, which the calculation lacks, but it fails without them too. SiGe and interface energies are unchecked. So these values are this method's, and aren't known to be a real contact's.", "properties": {}}, "notes": ["every interface is clean and at 0 K; the search lets the outer 3 to 4 Å of each crystal mix, which for a reactive metal can take up most or all of the contact, as that may be only 11 Å thick", "the search is short and can miss the lowest arrangement, and the barriers have no image lowering or band bending", "the k-mesh is shifted to leave out the zone's centre, so states at a band's very edge aren't sampled; a negative barrier means that the Fermi level lies in the band, and its size is rough", "VASP supplied the band edges' small steps from the k-mesh to the true extrema, and the spin–orbit shift"], "caution": "Some of these results are doubtful; see the notes after them.", "electron_barrier_eV": 0.85, "hole_barrier_eV": 0.27, "hse06_band_gap_eV": 1.12, "interface_energy_J_per_m2": 0.45, "interface_energy_with_no_reservoir_J_per_m2": 0.53, "values_are": "means over the cells", "cells_without_a_result": 0, "barrier_standard_error_eV": 0.1, "barrier_standard_error_is": "from the difference between a cell's two interfaces", "chemical_potentials_against_the_elements_eV": {"Si": 0.0, "Y": -2.03, "Se": -2.03}, "cells": [{"contact_face": "(100)", "contact_strains_percent": [0.2, -5.5], "area_angstrom2": 62.8, "formula": "Se20Si78Y20", "electron_barrier_eV": 0.95, "hole_barrier_eV": 0.17, "interface_energy_J_per_m2": 0.27, "k_mesh": [6, 2, 1], "largest_force_eV_per_angstrom": 0.076, "relaxation_settled": true, "thickest_mixed_layer_angstrom": 0.0, "contact_atoms": 40, "contact_atoms_over_3.6_angstrom_from_the_semiconductors": 28, "structure_from_the_learned_potential": {"lattice_angstrom": [[0.0, 5.44, 0.0], [-11.539, 0.0, 0.0], [-2.902, 2.696, 41.303]], "species": ["Se", "Se", "Y", "Y", "Y", "Y", "Se", "Se", "Se", "Se", "Se", "Se", "Y", "Y", "Y", "Y", "Si", "Si", "Si", "Si", "Si", "Si", "Si", "Si", "Si", "Si", "Si", "Si", "Si", "Si", "Si", "Si", "Si", "Si", "Si", "Si", "Si", "Si", "Si", "Si", "Si", "Si", "Si", "Si", "Si", "Si", "Si", "Si", "Si", "Si", "Si", "Si", "Si", "Si", "Si", "Si", "Si", "Si", "Si", "Si", "Si", "Si", "Si", "Si", "Si", "Si", "Si", "Si", "Si", "Si", "Si", "Si", "Si", "Si", "Si", "Si", "Si", "Si", "Si", "Si", "Si", "Si", "Si", "Si", "Si", "Si", "Si", "Si", "Si", "Si", "Si", "Si", "Si", "Si", "Y", "Y", "Y", "Y", "Se", "Se", "Se", "Se", "Se", "Se", "Y", "Y", "Y", "Y", "Se", "Se", "Y", "Y", "Y", "Y", "Se", "Se", "Se", "Se"], "cartesian_positions_angstrom": [[-2.408, 0.675, -17.725], [-8.178, 0.708, -17.725], [-2.411, 3.395, -17.821], [-8.181, 3.426, -17.821], [-11.063, 0.68, -17.795], [-5.294, 0.701, -17.794], [-5.296, 3.423, -17.666], [-11.066, 3.4, -17.665], [-2.434, 3.305, -14.952], [-8.203, 3.518, -14.952], [-5.28, 0.768, -14.896], [-11.051, 0.618, -14.898], [-5.358, 3.514, -14.127], [-11.128, 3.312, -14.126], [-2.378, 0.522, -13.71], [-8.147, 0.867, -13.706], [-3.767, 4.054, -11.65], [-9.541, 2.767, -11.65], [-1.87, 2.569, -11.603], [-7.643, 4.253, -11.603], [-5.846, 2.689, -11.542], [-0.077, 4.136, -11.543], [-3.84, 5.397, -9.681], [-9.611, 1.418, -9.684], [-1.923, 1.344, -9.616], [-7.696, 0.031, -9.614], [-5.754, 1.352, -9.625], [-11.525, 0.021, -9.62], [-9.613, 2.725, -7.713], [-3.842, 4.086, -7.712], [-1.921, 2.718, -7.702], [-5.76, 2.723, -7.701], [-7.689, 4.091, -7.702], [-11.53, 4.087, -7.699], [-1.919, 1.365, -5.771], [-9.612, 1.365, -5.779], [-5.767, 1.362, -5.772], [0.003, 0.003, -5.769], [-7.691, -0.001, -5.769], [-3.844, 0.002, -5.777], [0.0, 4.08, -3.846], [-7.693, 4.08, -3.846], [-3.846, 4.08, -3.846], [-9.616, 2.72, -3.846], [-5.77, 2.72, -3.846], [-1.923, 2.72, -3.846], [-9.616, 1.36, -1.923], [-5.77, 1.36, -1.923], [-1.923, 1.36, -1.923], [-7.693, 0.0, -1.923], [-3.846, 0.0, -1.923], [0.0, 0.0, -1.923], [-7.693, 4.08, 0.0], [-3.846, 4.08, 0.0], [0.0, 4.08, 0.0], [-5.77, 2.72, 0.0], [-1.923, 2.72, 0.0], [-9.616, 2.72, 0.0], [-5.77, 1.36, 1.923], [-1.923, 1.36, 1.923], [-9.616, 1.36, 1.923], [-3.846, 0.0, 1.923], [0.0, 0.0, 1.923], [-7.693, 0.0, 1.923], [-3.846, 4.08, 3.846], [0.0, 4.08, 3.846], [-7.693, 4.08, 3.846], [-1.923, 2.72, 3.846], [-9.616, 2.72, 3.846], [-5.77, 2.72, 3.846], [-1.927, 1.361, 5.768], [-9.619, 1.359, 5.777], [-5.773, 1.357, 5.77], [-0.005, -0.001, 5.771], [-7.697, -0.005, 5.77], [-3.85, -0.003, 5.779], [-7.702, 4.079, 7.699], [-11.542, 4.076, 7.698], [-1.934, 2.709, 7.701], [-5.772, 2.712, 7.702], [-3.855, 4.076, 7.711], [-9.626, 2.713, 7.712], [-7.713, 0.017, 9.61], [-1.942, 1.328, 9.611], [-11.543, 0.006, 9.62], [-5.772, 1.336, 9.621], [-9.629, 1.401, 9.681], [-3.858, 5.38, 9.685], [-5.873, 2.664, 11.542], [-0.099, 4.12, 11.542], [-7.665, 4.23, 11.595], [-1.889, 2.549, 11.598], [-9.565, 2.748, 11.646], [-3.793, 4.025, 11.648], [-8.161, 0.848, 13.695], [-2.394, 0.497, 13.699], [-11.147, 3.291, 14.126], [-5.376, 3.486, 14.129], [-11.073, 0.597, 14.892], [-5.298, 0.742, 14.893], [-8.224, 3.498, 14.948], [-2.455, 3.282, 14.95], [-11.09, 3.377, 17.657], [-5.32, 3.398, 17.658], [-5.317, 0.676, 17.795], [-11.087, 0.657, 17.795], [-8.204, 3.402, 17.82], [-2.434, 3.371, 17.822], [-8.202, 0.684, 17.718], [-2.433, 0.651, 17.719], [-11.083, 3.389, 20.623], [-8.2, 0.676, 20.666], [-5.313, 3.383, 20.624], [-2.43, 0.657, 20.668], [-8.198, 3.396, 20.664], [-5.314, 0.664, 20.639], [-2.428, 3.378, 20.665], [-11.084, 0.67, 20.639]]}, "structure_relaxed_in_r2scan": {"lattice_angstrom": [[0.0, 5.44, 0.0], [-11.539, 0.0, 0.0], [-2.909, 2.699, 41.39]], "species": ["Se", "Se", "Y", "Y", "Y", "Y", "Se", "Se", "Se", "Se", "Se", "Se", "Y", "Y", "Y", "Y", "Si", "Si", "Si", "Si", "Si", "Si", "Si", "Si", "Si", "Si", "Si", "Si", "Si", "Si", "Si", "Si", "Si", "Si", "Si", "Si", "Si", "Si", "Si", "Si", "Si", "Si", "Si", "Si", "Si", "Si", "Si", "Si", "Si", "Si", "Si", "Si", "Si", "Si", "Si", "Si", "Si", "Si", "Si", "Si", "Si", "Si", "Si", "Si", "Si", "Si", "Si", "Si", "Si", "Si", "Si", "Si", "Si", "Si", "Si", "Si", "Si", "Si", "Si", "Si", "Si", "Si", "Si", "Si", "Si", "Si", "Si", "Si", "Si", "Si", "Si", "Si", "Si", "Si", "Y", "Y", "Y", "Y", "Se", "Se", "Se", "Se", "Se", "Se", "Y", "Y", "Y", "Y", "Se", "Se", "Y", "Y", "Y", "Y", "Se", "Se", "Se", "Se"], "cartesian_positions_angstrom": [[-2.397, 0.675, -17.756], [-8.167, 0.702, -17.756], [-2.396, 3.396, -17.79], [-8.164, 3.422, -17.79], [-11.052, 0.673, -17.768], [-5.282, 0.706, -17.769], [-5.281, 3.426, -17.721], [-11.05, 3.392, -17.721], [-2.399, 3.286, -14.957], [-8.169, 3.531, -14.957], [-5.259, 0.777, -14.9], [-11.03, 0.6, -14.899], [-5.322, 3.518, -14.089], [-11.09, 3.3, -14.091], [-2.342, 0.502, -13.638], [-8.11, 0.875, -13.634], [-3.796, 4.038, -11.654], [-9.567, 2.774, -11.654], [-1.883, 2.556, -11.596], [-7.654, 4.255, -11.596], [-5.893, 2.66, -11.547], [-0.123, 4.152, -11.548], [-3.854, 5.382, -9.681], [-9.624, 1.426, -9.681], [-1.94, 1.327, -9.606], [-7.71, 0.041, -9.605], [-5.764, 1.346, -9.617], [-11.533, 0.022, -9.615], [-9.622, 2.724, -7.71], [-3.852, 4.081, -7.711], [-1.932, 2.714, -7.702], [-5.768, 2.722, -7.701], [-7.7, 4.089, -7.703], [-11.539, 4.082, -7.701], [-1.925, 1.367, -5.772], [-9.617, 1.362, -5.782], [-5.775, 1.363, -5.776], [-0.004, -0.001, -5.774], [-7.695, -0.006, -5.772], [-3.848, 0.001, -5.781], [0.0, 4.08, -3.846], [-7.693, 4.08, -3.846], [-3.846, 4.08, -3.846], [-9.616, 2.72, -3.846], [-5.77, 2.72, -3.846], [-1.923, 2.72, -3.846], [-9.616, 1.36, -1.923], [-5.77, 1.36, -1.923], [-1.923, 1.36, -1.923], [-7.693, 0.0, -1.923], [-3.846, 0.0, -1.923], [0.0, 0.0, -1.923], [-7.693, 4.08, 0.0], [-3.846, 4.08, 0.0], [0.0, 4.08, 0.0], [-5.77, 2.72, 0.0], [-1.923, 2.72, 0.0], [-9.616, 2.72, 0.0], [-5.77, 1.36, 1.923], [-1.923, 1.36, 1.923], [-9.616, 1.36, 1.923], [-3.846, 0.0, 1.923], [0.0, 0.0, 1.923], [-7.693, 0.0, 1.923], [-3.846, 4.08, 3.846], [0.0, 4.08, 3.846], [-7.693, 4.08, 3.846], [-1.923, 2.72, 3.846], [-9.616, 2.72, 3.846], [-5.77, 2.72, 3.846], [-1.93, 1.364, 5.769], [-9.622, 1.358, 5.779], [-5.778, 1.359, 5.773], [-0.009, -0.004, 5.775], [-7.7, -0.009, 5.772], [-3.853, -0.003, 5.782], [-7.71, 4.081, 7.7], [-11.546, 4.075, 7.698], [-1.939, 2.708, 7.701], [-5.778, 2.715, 7.7], [-3.861, 4.072, 7.709], [-9.631, 2.717, 7.708], [-7.721, 0.031, 9.602], [-1.951, 1.318, 9.603], [-11.546, 0.012, 9.612], [-5.775, 1.336, 9.613], [-9.635, 1.416, 9.677], [-3.865, 5.371, 9.679], [-5.905, 2.646, 11.542], [-0.134, 4.14, 11.543], [-7.666, 4.241, 11.59], [-1.895, 2.546, 11.592], [-9.581, 2.762, 11.649], [-3.811, 4.023, 11.65], [-8.133, 0.855, 13.63], [-2.362, 0.486, 13.629], [-11.114, 3.281, 14.086], [-5.343, 3.5, 14.086], [-11.05, 0.581, 14.889], [-5.281, 0.759, 14.89], [-8.192, 3.512, 14.946], [-2.422, 3.269, 14.946], [-11.074, 3.373, 17.7], [-5.304, 3.403, 17.701], [-5.305, 0.682, 17.757], [-11.075, 0.653, 17.756], [-8.189, 3.402, 17.778], [-2.419, 3.374, 17.778], [-8.19, 0.682, 17.735], [-2.42, 0.654, 17.735], [-11.077, 3.39, 20.679], [-8.192, 0.679, 20.685], [-5.308, 3.386, 20.679], [-2.423, 0.658, 20.684], [-8.193, 3.398, 20.699], [-5.308, 0.666, 20.676], [-2.423, 3.378, 20.7], [-11.077, 0.67, 20.676]]}}, {"contact_face": "(100)", "contact_strains_percent": [5.6, -0.4], "area_angstrom2": 104.6, "formula": "Se31Si130Y30", "electron_barrier_eV": 0.75, "hole_barrier_eV": 0.37, "interface_energy_J_per_m2": 0.63, "rough_electron_barriers_at_the_semiconductors_upper_and_lower_faces_from_the_field_in_its_middle_eV": [0.96, 0.54], "k_mesh": [4, 2, 1], "largest_force_eV_per_angstrom": 0.064, "relaxation_settled": true, "thickest_mixed_layer_angstrom": 0.0, "contact_atoms": 61, "contact_atoms_over_3.6_angstrom_from_the_semiconductors": 44, "structure_from_the_learned_potential": {"lattice_angstrom": [[-7.693, 5.44, 0.0], [-3.846, -10.879, 0.0], [-0.757, 5.6, 41.071]], "species": ["Se", "Se", "Y", "Y", "Y", "Y", "Se", "Y", "Y", "Se", "Se", "Se", "Se", "Se", "Se", "Se", "Se", "Se", "Y", "Y", "Y", "Y", "Y", "Y", "Se", "Si", "Si", "Si", "Si", "Si", "Si", "Si", "Si", "Si", "Si", "Si", "Si", "Si", "Si", "Si", "Si", "Si", "Si", "Si", "Si", "Si", "Si", "Si", "Si", "Si", "Si", "Si", "Si", "Si", "Si", "Si", "Si", "Si", "Si", "Si", "Si", "Si", "Si", "Si", "Si", "Si", "Si", "Si", "Si", "Si", "Si", "Si", "Si", "Si", "Si", "Si", "Si", "Si", "Si", "Si", "Si", "Si", "Si", "Si", "Si", "Si", "Si", "Si", "Si", "Si", "Si", "Si", "Si", "Si", "Si", "Si", "Si", "Si", "Si", "Si", "Si", "Si", "Si", "Si", "Si", "Si", "Si", "Si", "Si", "Si", "Si", "Si", "Si", "Si", "Si", "Si", "Si", "Si", "Si", "Si", "Si", "Si", "Si", "Si", "Si", "Si", "Si", "Si", "Si", "Si", "Si", "Si", "Si", "Si", "Si", "Si", "Si", "Si", "Si", "Si", "Si", "Si", "Si", "Si", "Si", "Si", "Si", "Si", "Si", "Si", "Si", "Si", "Si", "Si", "Si", "Y", "Y", "Y", "Y", "Y", "Y", "Se", "Se", "Se", "Se", "Se", "Se", "Y", "Se", "Y", "Se", "Se", "Y", "Y", "Y", "Y", "Se", "Se", "Se", "Y", "Y", "Y", "Y", "Y", "Y", "Se", "Se", "Se", "Se", "Se", "Se"], "cartesian_positions_angstrom": [[-8.656, -5.649, -17.763], [-4.782, -3.85, -17.8], [-7.712, -2.97, -17.743], [-5.729, -6.528, -17.748], [-3.856, -10.169, -17.736], [-1.891, -4.77, -17.75], [-2.875, -7.468, -17.659], [-3.812, -1.155, -17.708], [-5.775, 2.534, -17.715], [-0.95, -2.03, -17.578], [-2.924, 1.642, -17.489], [-6.669, -0.259, -17.491], [-5.78, 3.006, -14.939], [-3.823, -1.642, -14.94], [-5.432, -6.236, -14.953], [-8.007, -3.26, -14.949], [-9.262, 0.549, -14.898], [-4.183, -10.049, -14.885], [-0.954, -2.029, -14.394], [-2.875, -7.468, -14.263], [-6.787, -8.622, -14.269], [-6.66, -0.867, -14.276], [-9.414, -5.413, -13.407], [-4.031, -4.091, -13.403], [-4.793, 0.686, -12.708], [-7.565, 3.978, -11.677], [-2.027, -2.598, -11.676], [-5.636, -8.156, -11.679], [-7.8, -1.344, -11.679], [-5.838, -2.694, -11.622], [-7.6, -6.805, -11.62], [-9.659, -2.83, -11.612], [-3.778, -6.67, -11.608], [-5.583, 2.603, -11.304], [-4.004, -1.224, -11.301], [-7.678, 5.358, -9.697], [-1.918, -3.981, -9.699], [-5.704, -9.494, -9.708], [-5.765, -4.057, -9.68], [-7.739, -0.009, -9.706], [-7.682, -5.447, -9.676], [-9.636, -4.114, -9.65], [-3.809, -5.388, -9.646], [-5.794, 1.301, -9.414], [-3.805, 0.076, -9.412], [-5.731, -8.157, -7.743], [-5.784, -2.712, -7.728], [-7.718, -1.35, -7.744], [-7.666, -6.796, -7.726], [-9.624, -2.735, -7.723], [-3.826, -6.772, -7.722], [-1.902, -2.725, -7.695], [-7.698, 4.098, -7.695], [-5.776, 2.76, -7.613], [-3.826, -1.389, -7.614], [-5.771, -4.07, -5.786], [-5.773, 1.351, -5.74], [-1.913, -4.089, -5.773], [-5.762, -9.498, -5.787], [-9.61, -4.078, -5.78], [-3.836, 0.014, -5.739], [-7.684, -5.444, -5.782], [-0.003, 0.016, -5.77], [-3.845, -5.436, -5.777], [-7.694, -0.016, -5.785], [-3.846, -1.36, -3.846], [-7.693, -6.8, -3.846], [-7.693, 4.08, -3.846], [-3.846, -6.8, -3.846], [-7.693, -1.36, -3.846], [-5.77, -8.159, -3.846], [-5.77, -2.72, -3.846], [-9.616, -2.72, -3.846], [-1.923, -2.72, -3.846], [-5.77, 2.72, -3.846], [-5.77, -9.519, -1.923], [-5.77, -4.08, -1.923], [-9.616, -4.08, -1.923], [-1.923, -4.08, -1.923], [-5.77, 1.36, -1.923], [-3.846, -5.44, -1.923], [-3.846, 0.0, -1.923], [-7.693, 0.0, -1.923], [0.0, 0.0, -1.923], [-7.693, -5.44, -1.923], [-3.846, -6.8, 0.0], [-3.846, -1.36, 0.0], [-7.693, -1.36, 0.0], [-7.693, 4.08, 0.0], [-7.693, -6.8, 0.0], [-1.923, -2.72, 0.0], [-5.77, -8.159, 0.0], [-5.77, 2.72, 0.0], [-9.616, -2.72, 0.0], [-5.77, -2.72, 0.0], [-1.923, -4.08, 1.923], [-5.77, -9.519, 1.923], [-5.77, 1.36, 1.923], [-9.616, -4.08, 1.923], [-5.77, -4.08, 1.923], [0.0, 0.0, 1.923], [-3.846, -5.44, 1.923], [-7.693, -5.44, 1.923], [-7.693, 0.0, 1.923], [-3.846, 0.0, 1.923], [-7.693, 4.08, 3.846], [-3.846, -6.8, 3.846], [-7.693, -6.8, 3.846], [-7.693, -1.36, 3.846], [-3.846, -1.36, 3.846], [-9.616, -2.72, 3.846], [-1.923, -2.72, 3.846], [-5.77, -2.72, 3.846], [-5.77, 2.72, 3.846], [-5.77, -8.159, 3.846], [-9.613, -4.088, 5.758], [-1.932, -4.085, 5.768], [-5.773, -4.072, 5.78], [-5.78, 1.365, 5.784], [-5.767, -9.532, 5.762], [-7.7, -0.008, 5.784], [0.002, -0.008, 5.773], [-3.855, 0.007, 5.762], [-7.688, -5.451, 5.778], [-3.857, -5.442, 5.771], [-7.713, 4.054, 7.692], [-9.629, -2.73, 7.677], [-7.684, -6.827, 7.702], [-3.857, -6.805, 7.694], [-3.852, -1.338, 7.692], [-1.949, -2.728, 7.697], [-5.758, -8.184, 7.692], [-5.766, -2.714, 7.717], [-7.696, -1.357, 7.728], [-5.779, 2.702, 7.74], [-9.64, -4.179, 9.527], [-7.658, -5.443, 9.601], [-3.867, 0.031, 9.617], [-3.869, -5.453, 9.623], [-1.905, 1.339, 9.634], [-1.971, -4.08, 9.626], [-7.718, 0.029, 9.655], [-5.773, -4.038, 9.672], [-7.718, 5.32, 9.676], [-5.771, 1.416, 9.737], [-9.586, -2.852, 11.424], [-5.79, -8.03, 11.456], [-3.871, -1.28, 11.531], [-3.762, -6.76, 11.579], [-7.794, -1.305, 11.602], [-5.797, -2.681, 11.621], [-2.056, -2.897, 11.644], [-7.761, 3.921, 11.642], [-7.66, -6.541, 11.675], [-5.686, 2.742, 11.714], [-3.956, -9.794, 12.826], [-1.961, -5.429, 13.624], [-7.641, -3.6, 13.644], [-5.798, -7.065, 14.132], [-3.611, -1.921, 14.168], [-5.629, 1.805, 14.495], [-2.722, 0.962, 14.776], [-4.666, -4.539, 14.804], [-10.419, -2.616, 14.835], [-6.363, -1.004, 14.844], [-8.478, 2.414, 14.855], [-8.49, -6.328, 14.935], [-2.636, 0.858, 17.623], [-5.548, 1.763, 17.525], [-8.442, 2.636, 17.623], [-3.604, -1.87, 17.546], [-5.547, -7.294, 17.586], [-4.564, -4.597, 17.658], [-10.37, -2.79, 17.663], [-6.506, -0.976, 17.639], [-8.427, -6.384, 17.704], [-7.471, -3.674, 17.686], [-11.331, -5.502, 17.691], [-9.394, -0.093, 17.597], [-11.335, -5.491, 20.611], [-5.502, 1.746, 20.421], [-3.622, -1.869, 20.484], [-9.432, -0.052, 20.464], [-7.458, -3.686, 20.61], [-5.557, -7.303, 20.538], [-6.512, -0.96, 20.486], [-4.597, -4.583, 20.504], [-10.364, -2.778, 20.52], [-8.442, -6.395, 20.542], [-2.655, 0.849, 20.482], [-8.426, 2.656, 20.485]]}, "structure_relaxed_in_r2scan": {"lattice_angstrom": [[-7.693, 5.44, 0.0], [-3.846, -10.879, 0.0], [-0.749, 5.597, 41.105]], "species": ["Se", "Se", "Y", "Y", "Y", "Y", "Se", "Y", "Y", "Se", "Se", "Se", "Se", "Se", "Se", "Se", "Se", "Se", "Y", "Y", "Y", "Y", "Y", "Y", "Se", "Si", "Si", "Si", "Si", "Si", "Si", "Si", "Si", "Si", "Si", "Si", "Si", "Si", "Si", "Si", "Si", "Si", "Si", "Si", "Si", "Si", "Si", "Si", "Si", "Si", "Si", "Si", "Si", "Si", "Si", "Si", "Si", "Si", "Si", "Si", "Si", "Si", "Si", "Si", "Si", "Si", "Si", "Si", "Si", "Si", "Si", "Si", "Si", "Si", "Si", "Si", "Si", "Si", "Si", "Si", "Si", "Si", "Si", "Si", "Si", "Si", "Si", "Si", "Si", "Si", "Si", "Si", "Si", "Si", "Si", "Si", "Si", "Si", "Si", "Si", "Si", "Si", "Si", "Si", "Si", "Si", "Si", "Si", "Si", "Si", "Si", "Si", "Si", "Si", "Si", "Si", "Si", "Si", "Si", "Si", "Si", "Si", "Si", "Si", "Si", "Si", "Si", "Si", "Si", "Si", "Si", "Si", "Si", "Si", "Si", "Si", "Si", "Si", "Si", "Si", "Si", "Si", "Si", "Si", "Si", "Si", "Si", "Si", "Si", "Si", "Si", "Si", "Si", "Si", "Si", "Y", "Y", "Y", "Y", "Y", "Y", "Se", "Se", "Se", "Se", "Se", "Se", "Y", "Se", "Y", "Se", "Se", "Y", "Y", "Y", "Y", "Se", "Se", "Se", "Y", "Y", "Y", "Y", "Y", "Y", "Se", "Se", "Se", "Se", "Se", "Se"], "cartesian_positions_angstrom": [[-8.661, -5.645, -17.724], [-4.777, -3.858, -17.752], [-7.669, -2.978, -17.736], [-5.772, -6.52, -17.738], [-3.862, -10.171, -17.724], [-1.875, -4.773, -17.738], [-2.877, -7.469, -17.662], [-3.83, -1.166, -17.696], [-5.778, 2.546, -17.708], [-0.954, -2.03, -17.572], [-2.929, 1.628, -17.496], [-6.668, -0.248, -17.495], [-5.796, 3.025, -14.932], [-3.81, -1.66, -14.929], [-5.417, -6.243, -14.952], [-8.028, -3.255, -14.949], [-9.248, 0.542, -14.881], [-4.2, -10.044, -14.872], [-0.955, -2.034, -14.391], [-2.874, -7.47, -14.252], [-6.794, -8.613, -14.255], [-6.656, -0.881, -14.257], [-9.409, -5.392, -13.37], [-4.04, -4.115, -13.367], [-4.797, 0.685, -12.698], [-7.574, 3.972, -11.672], [-2.026, -2.601, -11.671], [-5.65, -8.172, -11.675], [-7.799, -1.335, -11.677], [-5.857, -2.695, -11.634], [-7.592, -6.812, -11.634], [-9.658, -2.814, -11.6], [-3.791, -6.695, -11.6], [-5.585, 2.611, -11.295], [-4.016, -1.241, -11.294], [-7.666, 5.356, -9.69], [-1.938, -3.987, -9.69], [-5.702, -9.506, -9.708], [-5.765, -4.061, -9.685], [-7.749, -0.005, -9.708], [-7.686, -5.448, -9.684], [-9.632, -4.111, -9.646], [-3.82, -5.398, -9.645], [-5.795, 1.298, -9.418], [-3.81, 0.07, -9.416], [-5.73, -8.164, -7.748], [-5.787, -2.711, -7.735], [-7.725, -1.349, -7.748], [-7.667, -6.801, -7.735], [-9.627, -2.736, -7.717], [-3.829, -6.775, -7.716], [-1.905, -2.727, -7.693], [-7.701, 4.094, -7.693], [-5.779, 2.757, -7.613], [-3.828, -1.391, -7.612], [-5.775, -4.067, -5.79], [-5.774, 1.35, -5.741], [-1.915, -4.091, -5.772], [-5.762, -9.498, -5.789], [-9.61, -4.08, -5.78], [-3.837, 0.013, -5.74], [-7.682, -5.448, -5.789], [-0.003, 0.016, -5.771], [-3.848, -5.435, -5.778], [-7.695, -0.018, -5.788], [-3.846, -1.36, -3.846], [-7.693, -6.8, -3.846], [-7.693, 4.08, -3.846], [-3.846, -6.8, -3.846], [-7.693, -1.36, -3.846], [-5.77, -8.159, -3.846], [-5.77, -2.72, -3.846], [-9.616, -2.72, -3.846], [-1.923, -2.72, -3.846], [-5.77, 2.72, -3.846], [-5.77, -9.519, -1.923], [-5.77, -4.08, -1.923], [-9.616, -4.08, -1.923], [-1.923, -4.08, -1.923], [-5.77, 1.36, -1.923], [-3.846, -5.44, -1.923], [-3.846, 0.0, -1.923], [-7.693, 0.0, -1.923], [0.0, 0.0, -1.923], [-7.693, -5.44, -1.923], [-3.846, -6.8, 0.0], [-3.846, -1.36, 0.0], [-7.693, -1.36, 0.0], [-7.693, 4.08, 0.0], [-7.693, -6.8, 0.0], [-1.923, -2.72, 0.0], [-5.77, -8.159, 0.0], [-5.77, 2.72, 0.0], [-9.616, -2.72, 0.0], [-5.77, -2.72, 0.0], [-1.923, -4.08, 1.923], [-5.77, -9.519, 1.923], [-5.77, 1.36, 1.923], [-9.616, -4.08, 1.923], [-5.77, -4.08, 1.923], [0.0, 0.0, 1.923], [-3.846, -5.44, 1.923], [-7.693, -5.44, 1.923], [-7.693, 0.0, 1.923], [-3.846, 0.0, 1.923], [-7.693, 4.08, 3.846], [-3.846, -6.8, 3.846], [-7.693, -6.8, 3.846], [-7.693, -1.36, 3.846], [-3.846, -1.36, 3.846], [-9.616, -2.72, 3.846], [-1.923, -2.72, 3.846], [-5.77, -2.72, 3.846], [-5.77, 2.72, 3.846], [-5.77, -8.159, 3.846], [-9.61, -4.081, 5.765], [-1.927, -4.079, 5.773], [-5.772, -4.071, 5.782], [-5.777, 1.367, 5.788], [-5.769, -9.528, 5.766], [-7.699, -0.006, 5.786], [0.002, -0.002, 5.776], [-3.856, 0.006, 5.766], [-7.69, -5.448, 5.781], [-3.854, -5.437, 5.769], [-7.705, 4.057, 7.689], [-9.631, -2.72, 7.684], [-7.683, -6.819, 7.706], [-3.855, -6.796, 7.691], [-3.853, -1.336, 7.693], [-1.949, -2.717, 7.698], [-5.758, -8.175, 7.691], [-5.767, -2.709, 7.716], [-7.692, -1.352, 7.732], [-5.776, 2.712, 7.74], [-9.638, -4.172, 9.542], [-7.656, -5.434, 9.606], [-3.868, 0.04, 9.616], [-3.864, -5.44, 9.612], [-1.902, 1.332, 9.622], [-1.966, -4.072, 9.621], [-7.708, 0.055, 9.646], [-5.771, -4.037, 9.662], [-7.72, 5.319, 9.681], [-5.762, 1.425, 9.727], [-9.542, -2.781, 11.418], [-5.8, -8.041, 11.439], [-3.891, -1.29, 11.51], [-3.793, -6.749, 11.571], [-7.748, -1.27, 11.597], [-5.801, -2.678, 11.607], [-2.066, -2.867, 11.636], [-7.768, 3.921, 11.655], [-7.644, -6.562, 11.668], [-5.688, 2.762, 11.704], [-3.877, -9.748, 12.669], [-1.97, -5.427, 13.521], [-7.63, -3.648, 13.59], [-5.779, -7.087, 14.085], [-3.58, -1.923, 14.144], [-5.632, 1.782, 14.43], [-2.742, 0.94, 14.753], [-4.683, -4.55, 14.811], [-10.428, -2.612, 14.816], [-6.337, -1.032, 14.839], [-8.481, 2.361, 14.867], [-8.477, -6.34, 14.924], [-2.615, 0.837, 17.564], [-5.538, 1.75, 17.564], [-8.43, 2.641, 17.596], [-3.601, -1.877, 17.575], [-5.556, -7.308, 17.629], [-4.589, -4.596, 17.622], [-10.355, -2.797, 17.61], [-6.528, -0.992, 17.595], [-8.462, -6.372, 17.667], [-7.477, -3.685, 17.675], [-11.328, -5.507, 17.676], [-9.4, -0.089, 17.641], [-11.329, -5.502, 20.616], [-5.551, 1.764, 20.508], [-3.606, -1.872, 20.523], [-9.421, -0.062, 20.533], [-7.483, -3.68, 20.616], [-5.539, -7.309, 20.593], [-6.501, -0.966, 20.488], [-4.598, -4.582, 20.506], [-10.361, -2.784, 20.518], [-8.435, -6.402, 20.547], [-2.662, 0.85, 20.478], [-8.437, 2.656, 20.491]]}}], "notes_on_the_results": {"notes": ["at hole barriers under 0.25 eV the Fermi level is inside r²SCAN's own valence band, whose holes may hold the barrier up", "the search could add or remove atoms at the chemical potentials given, as if from a reservoir, and the interface energy includes what that gained; had the two crystals been their only source, with pure elements left over, the same cells would give 0.53 J/m², or less if those elements reacted in turn"]}, "run_times": ["structure search with the learned potential PET-MAD, 4 runs (82 to 191 atoms): 435 to 1,146 s each on 16 vCPUs (AMD EPYC).", "r²SCAN relaxation in our DFT code, 2 runs (118 to 191 atoms): 183 to 191 s each on 16 vCPUs (AMD EPYC).", "r²SCAN single point in our DFT code (118 atoms): 284 s on 16 vCPUs (AMD EPYC).", "r²SCAN single point in our DFT code (191 atoms): 221 s on 16 vCPUs (Intel Xeon)."]}